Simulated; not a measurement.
{"formula": "Cu2AlGeS4", "space_group": "I-42m", "property": "optical response and colour of a metal", "method": {"name": "r²SCAN", "program": "dft", "known_error": "In our tests on 21 metals, its reflectance near 633 nm missed the measured one by 4 percentage points in the median, but by 19 to 28 in copper, TiN and AuAl₂, and in an earlier test by 38 in VN."}, "notes": ["The spectrum is that of independent particles, without local fields or spin–orbit coupling. The free electrons' damping isn't calculated, but taken as 0.1 eV. The transitions between bands are smeared by 0.1 eV, and their lifetimes, which would smooth peaks and dips, are left out.", "A reflectance is a flat surface's at normal incidence, and the colour is that of its mirror reflection in daylight. They and ε are means over polarisations. The film is free-standing and has that mean ε, and the sunlight is AM1.5G. The sphere is far smaller than the wavelength, and a value for a range is a mean over photon energy. The dip is the lowest clear local minimum from 390 to 750 nm, and its place is only rough.", "r²SCAN puts the filled d bands of Cu too high, so any transitions from them begin too low, in a true metal by some tenths of an eV.", "The lowest plasmon is taken as the first energy at which ε₁ rises through zero with an ε₂ under 2, or under 5 if that zero is sharp. The strongest peak of energy loss can lie far higher. Over 8 eV ε₁ often grazes zero, so the plasmon can be many eV wide, and another zero could have counted. Its energy hasn't been tested against measurement."], "structure": {"cell": {"a": 5.405, "c": 10.571}, "sites": [["Cu", "4d", 0, 0.5, 0.25], ["Al", "2a", 0, 0, 0], ["Ge", "2b", 0, 0, 0.5], ["S", "8i", 0.235, 0.235, 0.1303]], "relaxed_in": "r²SCAN", "starting_structure": "a calculated one from the Alexandria database"}, "values": {"unscreened_plasma_energy_of_free_electrons_eV": 2.36, "least_unscreened_plasma_energy_over_polarisations_eV": 0.92, "polarisation_of_plasmon_and_onset": "across c", "lowest_plasmon_eV": 18.78, "interband_onset_eV": 0.86, "reflectance_percent": {"450 nm": 20, "550 nm": 28, "633 nm": 21, "650 nm": 22}, "permittivity_at_633_nm": {"ε1": 5.7, "ε2": 3.5}, "dip_in_reflectance": {"wavelength_nm": 490, "reflectance_percent": 15}, "interband_ε2": {"0.5 eV": 0.0, "0.75 eV": 0.43, "1 eV": 2.5, "1.25 eV": 3.3, "1.5 eV": 3.5, "2 eV": 3.2, "3 eV": 1.8, "5 eV": 6.9}, "colour_CIELAB": {"L*": 56, "a*": -7, "b*": 9, "C*": 11}, "sunlight_absorbed_by_an_opaque_piece_percent": 74, "daylight_through_a_10_nm_film_percent": 63, "width_of_hyperbolic_range_eV": 0.47, "absorption_of_a_small_sphere_in_water_um2_per_um3": {"400 to 700 nm": 7.8, "700 to 1350 nm": 5.4}, "mean_interband_ε2_from_800_to_2500_nm": 2.1}, "ground_state": {"method": "r²SCAN", "program": "dft", "energy_above_hull_meV_per_atom": 105, "magnetic_order": "none"}, "notes_on_the_results": {"notes": ["The free electrons' plasma energy is 2.36 eV (2.8 across c and 0.9 along c). The plasmon is given for light polarised across c, where the crystal conducts best. That polarisation's ε₁ first rises through zero at 0.87 eV, but with an ε₂ of 2.3 that is too damped to count as a plasmon. With such a loss a zero counts only if its width is under a fifth of its energy, and this one's width is 0.18 eV, which depends on the assumed damping. The lowest zero that is sharp, or has little loss, is the plasmon at 18.78 eV.", "Up to 8 eV, the mean ε₂ of the transitions between bands has local peaks of 4.4 at 1.8 eV, 6.4 at 2.3 eV, 9.1 at 4.3 eV and 8.4 at 7.2 eV. For light polarised across c, the ε₂ of the transitions between bands first reaches 1 at 0.86 eV. A clear window, in which it stays under 1 just above the plasmon, is looked for only where the plasmon lies under 5 eV.", "At 633 nm, depending on the polarisation, it reflects 20% across c and 24% along c, a contrast of 4 points.", "Between 0.5 and 5 eV, a small sphere of it in water absorbs with its most prominent peak at 0.76 eV, where its cross-section for each volume is 25 μm² per μm³ and ε is −3.4 + 2.1i for the polarisation that absorbs most. By 5 eV that cross-section has risen further, to 36. The sphere's plasmon needs ε₁ near −3.5 and a small ε₂.", "From 0.32 eV to 0.79 eV the crystal is hyperbolic: ε₁ is negative for one polarisation and positive for another, and in both larger in size than ε₂. The loss matters least at 0.52 eV, where ε is −19 + 5.4i across c and 7.4 + 0.58i along c. Its lower end is set by the positive ε₁, and just beyond it ε is 2.0 + 2.6i along c. Its upper end is set by the negative ε₁, and just beyond it ε is −1.9 + 2.1i across c."]}, "run_times": {"this_property": ["r²SCAN single point with independent-particle optics (8 atoms, 392 k-points, 196-point k-mesh for the optics, 86 bands, k·p interpolation between the k-points): 51 s on 4 vCPUs (AMD EPYC)."]}}